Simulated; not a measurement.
{"formula": "La2Rh3ZnSi4", "space_group": "P-4m2", "property": "plasma frequency and Fermi velocity", "method": {"name": "r²SCAN", "program": "The DFT code and BoltzTraP2 26.3.1", "known_error": "In our tests on 28 metals, its plasma frequencies missed the measured ones by 13% in the median and were mostly too high, most of all in the magnets Fe and FeSn, at 1.7 and 2.6 times the measured."}, "notes": ["BoltzTraP2 interpolated the bands from 720 irreducible k-points. The sums over the Fermi surface are at 300 K, without spin–orbit coupling. The plasma frequency is Drude's, unscreened. All electrons are taken to have one mean free path λ, which isn't calculated. Correlations that make electrons heavier are left out."], "structure": {"cell": {"a": 4.231, "c": 9.965}, "sites": [["La", "2g", 0, 0.5, 0.2533], ["Rh", "1a", 0, 0, 0], ["Rh", "2g", 0, 0.5, 0.62], ["Zn", "1b", 0.5, 0.5, 0], ["Si", "1c", 0.5, 0.5, 0.5], ["Si", "1d", 0, 0, 0.5], ["Si", "2g", 0, 0.5, 0.8638]], "relaxed_in": "r²SCAN", "starting_structure": "a calculated one from the Alexandria database"}, "values": {"plasma_frequency_eV": 3.99, "rms_fermi_velocity_1e5_m_per_s": 4.5, "resistivity_times_mean_free_path_1e-16_ohm_m2": 14.9, "lowest_plasma_frequency_eV": 2.38, "highest_plasma_frequency_eV": 4.59, "resistivity_times_mean_free_path_along_best_axis_1e-16_ohm_m2": 11.7, "resistivity_times_mean_free_path_along_worst_axis_1e-16_ohm_m2": 32.6}, "ground_state": {"method": "r²SCAN", "program": "dft", "energy_above_hull_meV_per_atom": 64, "magnetic_order": "none"}, "notes_on_the_results": {"notes": ["The plasma frequency is 4.59 eV in the ab plane and 2.38 along c, with a root mean square of 3.99. On their own k-mesh, these sums have 0.54 states per eV and atom at the Fermi level.", "The resistivity times λ is 11.7 × 10⁻¹⁶ Ω m² in the ab plane and 32.6 along c, with a harmonic mean of 14.9."]}, "run_times": {"this_property": ["r²SCAN single point with band energies (10 atoms, 256 k-points, bands at 50 k-points): 23 s on 4 vCPUs (AMD EPYC).", "r²SCAN single point with band energies, 6 runs (10 atoms, 256 k-points): from 14 s (bands at 126 k-points) to 24 s (bands at 720 k-points) on 16 vCPUs (AMD EPYC), summing to 2.0 min.", "BoltzTraP2, band interpolation and Boltzmann transport, 4 runs (10 atoms, 8 bands): from 4 s (50 irreducible k-points) to 10 s (720 irreducible k-points) on 4 vCPUs (AMD EPYC), summing to 23 s.", "Together these used 35 vCPU-minutes."]}}